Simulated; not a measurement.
{"formula": "Rh2PdAl8", "space_group": "P-1", "property": "optical response and colour of a metal", "method": {"name": "r²SCAN", "program": "dft", "known_error": "In our tests on 21 metals, its reflectance near 633 nm missed the measured one by 4 percentage points in the median, but by 19 to 28 in copper, TiN and AuAl₂, and in an earlier test by 38 in VN."}, "notes": ["The spectrum is that of independent particles, without local fields or spin–orbit coupling. The free electrons' damping isn't calculated, but taken as 0.1 eV. The transitions between bands are smeared by 0.1 eV, and their lifetimes, which would smooth peaks and dips, are left out.", "A reflectance is a flat surface's at normal incidence, and the colour is that of its mirror reflection in daylight. They and ε are means over polarisations. The film is free-standing and has that mean ε, and the sunlight is AM1.5G. The sphere is far smaller than the wavelength, and a value for a range is a mean over photon energy. The dip is the lowest clear local minimum from 390 to 750 nm, and its place is only rough.", "The lowest plasmon is taken as the first energy at which ε₁ rises through zero with an ε₂ under 2, or under 5 if that zero is sharp. The strongest peak of energy loss can lie far higher. Over 8 eV ε₁ often grazes zero, so the plasmon can be many eV wide, and another zero could have counted. Its energy hasn't been tested against measurement.", "The remaining notes are on the crystal's structure and ground state.", "The crystal's structure is within 0.1 Å of space group C2/m."], "values": {"unscreened_plasma_energy_of_free_electrons_eV": 4.88, "least_unscreened_plasma_energy_over_polarisations_eV": 3.78, "polarisation_of_plasmon_and_onset": "in the direction in which the crystal conducts best", "lowest_plasmon_eV": 18.1, "interband_onset_eV": null, "reflectance_percent": {"450 nm": 48, "550 nm": 49, "633 nm": 52, "650 nm": 53}, "permittivity_at_633_nm": {"ε1": -1.7, "ε2": 16}, "dip_in_reflectance": {"wavelength_nm": 480, "reflectance_percent": 47}, "interband_ε2": {"0.5 eV": 71, "0.75 eV": 42, "1 eV": 28, "1.25 eV": 25, "1.5 eV": 21, "2 eV": 15, "3 eV": 16, "5 eV": 9.8}, "plasmonic_quality_−ε1/ε2_at_633_nm": 0.11, "colour_CIELAB": {"L*": 75, "a*": 1, "b*": 1, "C*": 2}, "sunlight_absorbed_by_an_opaque_piece_percent": 40, "daylight_through_a_10_nm_film_percent": 28, "width_of_hyperbolic_range_eV": 0.0, "absorption_of_a_small_sphere_in_water_um2_per_um3": {"400 to 700 nm": 15, "700 to 1350 nm": 5.7}, "mean_interband_ε2_from_800_to_2500_nm": 34}, "structure": {"cell": {"a": 4.724, "b": 5.19, "c": 7.632, "alpha": 69.57, "beta": 72.04, "gamma": 89.06}, "sites": [["Rh", "2i", 0.3394, 0.3377, 0.3244], ["Pd", "1a", 0, 0, 0], ["Al", "2i", 0.1726, 0.4339, 0.6422], ["Al", "2i", 0.1803, 0.9232, 0.6444], ["Al", "2i", 0.252, 0.438, -0.0008], ["Al", "2i", 0.3972, 0.8954, 0.2084]], "relaxed_in": "r²SCAN", "starting_structure": "a calculated one from the Alexandria database"}, "ground_state": {"method": "r²SCAN", "program": "dft", "energy_above_hull_meV_per_atom": 101, "magnetic_order": "none"}, "notes_on_the_results": {"notes": ["The free electrons' plasma energy is 4.88 eV (5.4 at 30° from a, 5.3 at 52° from c and 3.8 at 4° from b). The plasmon is given for light polarised in the direction in which the crystal conducts best. That polarisation's ε₁ first rises through zero at 2.02 eV, but with an ε₂ of 15 that is too damped to count as a plasmon. The lowest zero that is sharp, or has little loss, is the plasmon at 18.10 eV.", "For light polarised in the direction in which the crystal conducts best, the ε₂ of the transitions between bands is already over 1 at 0.3 eV, the lowest energy that is looked at, so no onset is given. A clear window, in which it stays under 1 just above the plasmon, is looked for only where the plasmon lies under 5 eV.", "At 633 nm, by axis, ε is −3.8 + 19i at 36° from b, −2.5 + 14i at 26° from c and 1.1 + 14i at 24° from a. Depending on the polarisation, the reflectance runs from 46 to 58%, a contrast of 11 points by the unrounded values.", "The absorption of a small sphere of it in water has no strong, clear peak between 0.5 and 5 eV, but rises to 53 μm² per μm³ by 5 eV. The sphere's plasmon needs ε₁ near −3.5 and a small ε₂.", "From 1.90 eV to 3.30 eV, ε₁ is negative for one polarisation and positive for another, and that is the widest of several such stretches. But to count as hyperbolic it has to be larger in size than ε₂ in both, and no such range is 0.05 eV wide. Within that stretch it comes nearest at 2.02 eV, where ε is −2.8 + 18i at 34° from b and 2.2 + 14i at 24° from a."]}, "run_times": {"this_property": ["r²SCAN single point with independent-particle optics (11 atoms, 420 k-points, 210-point k-mesh for the optics, 105 bands, k·p interpolation between the k-points): 52 s on 16 vCPUs (AMD EPYC)."]}}